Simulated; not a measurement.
{"formula": "Sm4GaSbS9", "space_group": "Aea2", "property": "relaxed structure and ground state", "method": {"name": "PBEsol", "program": "VASP 6.6.1", "in_general": "The crystal is relaxed with density functional theory in VASP, a plane-wave PAW code, using PBEsol, a GGA functional, with spin. DFT starts from a learned potential's guess (PET-MAD or PET-OMat) where that lies near the starting structure, and from the starting structure too where the guess goes far. A few collinear magnetic orders are tried wherever a moment survives, and the relaxation keeps the starting symmetry unless such an order lowers it. All this is at 0 K, for perfectly ordered crystals, without zero-point energy, spin–orbit coupling, a Hubbard U or long-range dispersion forces. VASP gives the energies, forces and stresses, and our own optimiser moves the atoms and the cell, with the stress corrected for the finite cutoff.", "caveats": ["Sm's empty 4f level may really lie below the conduction band, and narrow the gap.", "Holding 4f in the core can leave false steps in formation energy against La and Lu, which keep it in the valence. We haven't measured them in PBEsol. A frozen 4f shell overstates the lanthanides' contraction. In our r²SCAN tests against measured cells, insulators' volumes were typically 2% too large with Pr or Nd and 1 to 2% too small with Dy to Tm, against 0.5% too large with Y, La or Lu.", "Our PAW files hold the 4f electrons of Sm in the core, as those of a trivalent ion, so its 4f moments and levels are left out unless a method treats that shell by name."]}, "notes": ["Sm is calculated as trivalent, with its 4f electrons held in the core, so their moment and levels are left out.", "Holding 4f in the core can leave false steps in formation energy against La and Lu, which keep it in the valence. We haven't measured them in PBEsol. A frozen 4f shell overstates the lanthanides' contraction. In our r²SCAN tests against measured cells, insulators' volumes were typically 2% too large with Pr or Nd and 1 to 2% too small with Dy to Tm, against 0.5% too large with Y, La or Lu. Sm's empty 4f level may really lie below the conduction band, and narrow the gap."], "values": {"volume_Å3_per_atom": 22.08, "density_g_per_cm3": 5.42, "formation_energy_eV_per_atom": -1.597, "band_gap_eV": 2.08, "least_direct_gap_eV": 2.11, "magnetic_order_without_4f_moments": "none"}, "structure": {"cell": {"a": 13.546, "b": 13.826, "c": 14.144}, "sites": [["Sm", "8b", 0.1016, 0.1742, 0], ["Sm", "8b", 0.1038, 0.1099, 0.449], ["Sm", "8b", 0.1816, 0.1663, 0.7184], ["Sm", "8b", 0.1838, 0.3915, 0.4911], ["Ga", "8b", 0.0926, 0.3952, 0.2285], ["Sb", "8b", 0.1123, 0.4167, 0.7627], ["S", "4a", 0, 0, 0.0063], ["S", "4a", 0, 0, 0.6364], ["S", "8b", 0.0063, 0.1977, 0.8224], ["S", "8b", 0.0671, 0.2525, 0.5773], ["S", "8b", 0.0814, 0.0929, 0.2513], ["S", "8b", 0.1006, 0.4069, 0.937], ["S", "8b", 0.1912, 0.3029, 0.1328], ["S", "8b", 0.1997, 0.4883, 0.3157], ["S", "8b", 0.2444, 0.2351, 0.3843], ["S", "8b", 0.2481, 0.0578, 0.0714]], "relaxed_in": "PBEsol", "starting_structure": "a measured one from the Crystallography Open Database", "before_relaxation": {"space_group": "Aea2", "cell": {"a": 13.64, "b": 13.983, "c": 14.166}, "sites": [["Sm", "8b", 0.101, 0.1722, 0], ["Sm", "8b", 0.1038, 0.1119, 0.4441], ["Sm", "8b", 0.1811, 0.1655, 0.7157], ["Sm", "8b", 0.1855, 0.391, 0.4881], ["Ga", "8b", 0.0925, 0.395, 0.2263], ["Sb", "8b", 0.1131, 0.421, 0.7585], ["S", "4a", 0, 0, 0.0058], ["S", "4a", 0, 0, 0.6374], ["S", "8b", 0.0054, 0.195, 0.8206], ["S", "8b", 0.068, 0.2527, 0.5737], ["S", "8b", 0.0819, 0.0933, 0.2454], ["S", "8b", 0.0998, 0.4109, 0.9306], ["S", "8b", 0.1901, 0.3033, 0.1315], ["S", "8b", 0.1982, 0.4878, 0.3125], ["S", "8b", 0.2464, 0.2344, 0.3826], ["S", "8b", 0.2498, 0.0571, 0.0682]]}}, "measured": ["Measured at an unlisted temperature: a = 13.640 Å, b = 13.983 Å and c = 14.166 Å (Chen et al., Journal of the American Chemical Society, 2011; COD 4105840). The relaxed volume is 2.0% smaller. In the measured cell, the relaxed fractional coordinates put every atom within 0.08 Å of its measured place."], "notes_on_the_results": {"notes": ["Relaxed Sm₄GaSbS₉: space group Aea2, 60 atoms in the primitive cell, 22.08 Å³ per atom, 5.42 g/cm³", "Neighbours: Sm1 has 7 S (6 at 2.73 to 2.86 and 1 at 3.34 Å) [1 more S at 3.74 Å]. Sm2 and Sm3 have 8 S (6 at 2.72 to 2.83 and 2 at 3.36 to 3.56 Å) [more S from 3.67 Å]. Sm4 has 7 S at 2.71 to 3.03 Å [1 more S at 3.72 Å]. Ga has 4 S at 2.28 to 2.32 Å [GaS₄ tetrahedron, angles 105 to 112°]. Sb has 4 S at 2.47 to 2.83 Å [SbS₄, all to one side, with angles of 79 to 158°]. S1 has 4 Sm (2 at 2.78 and 2 at 2.92 Å). S2 has 2 Ga at 2.32 Å (112° apart) and 4 Sm (2 at 3.36 and 2 at 3.56 Å). S3 has 1 Ga at 2.28 Å and 3 Sm (1 at 2.83, 1 at 2.84 and 1 at 3.54 Å). S4, S9 and S10 have 4 Sm at 2.71 to 2.79 Å. S5 has 2 Sb at 2.48 and 2.63 Å and 2 Sm at 2.82 and 3.40 Å. S6 has 1 Sb at 2.47 Å and 4 Sm at 2.78 to 3.34 Å. S7 has 1 Ga at 2.29 Å and 3 Sm (1 at 2.83, 1 at 2.86 and 1 at 2.90 Å). S8 has 1 Ga at 2.30 Å, 2 Sm at 2.83 Å and 1 Sb at 2.83 Å. The shortest Sm–Sb distance is 3.64 Å, Sm–Ga 3.81 Å, Sb–Sb 3.81 Å, Ga–Ga 3.83 Å and Sm–Sm 3.97 Å.", "Formation energy: −1.597 eV per atom, from rhombohedral Sm (space group R-3m), α-Ga (space group Cmce), rhombohedral Sb (space group R-3m) and orthorhombic S₈ (space group Fddd).", "Magnetism: no moments survive from a start with parallel spins. Sm's 4f moment is left out, since its 4f electrons are held in the core.", "Band gap (PBEsol): 2.08 eV, indirect, from a point near k = (0.31, 0, 0) to the zone-boundary point k = (0, 0, 1). The least direct gap is 2.11 eV, at a point near k = (0.25, 0, 0). Here k is in the reciprocal axes of the conventional cell."]}, "run_times": {"this_calculation": ["The learned potential PET-OMat, first guess at the structure, which DFT may not use (60 atoms): 10 s on 4 vCPUs (AMD EPYC).", "VASP, PBEsol single point, 2 runs (60 atoms): 7.0 min (4 k-points, spin-polarised, light settings) and 11 min (3×3×3 k-mesh) on 32 vCPUs (AMD EPYC).", "The learned potential PET-OMat, finite-difference Hessian to precondition DFT's relaxation (60 atoms): 18 s on 4 vCPUs (AMD EPYC).", "VASP, PBEsol relaxation (60 atoms, 4 k-points, 4 steps): 16 min on 32 vCPUs (AMD EPYC).", "VASP, PBEsol single point with band energies (60 atoms, 8 k-points, bands at 102 k-points): 77 min on 32 vCPUs (Intel Xeon).", "Together these used 59 vCPU-hours."]}}